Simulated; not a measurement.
{"series": "NH₂ on the dangling bonds in a stack of SiO₂ on strained Si₀.₇₅Ge₀.₂₅(001)", "what_changes": "the site", "about": "These values are gathered from the members' own records, and the series may have further members that aren't given here. A pair of members is compared in the methods that have both. The methods disagree on it if two put it in opposite orders, each by more than any stated margin, and it's otherwise too close to tell if one is within that margin. Signs are counted likewise. A percentage is null where the mean size is within the margin. Agreement between methods doesn't show that they're right.", "quantities": [{"quantity": "the binding energy against the free atoms or radicals, in eV, with the Fermi level at mid-gap in Si₀.₇₅Ge₀.₂₅", "methods_and_checks": ["Plane-wave PAW DFT, with waves that fade out about a cutoff of 510 eV and end at 561, the one k-point (¼, ¼, ¼) and 0.01 eV of Gaussian smearing. The meta-GGA r²SCAN and the screened hybrid HSE06 each relaxed all the atoms, at a fixed lattice. The learned potential PET-MAD proposed the forms. Each defect is in its lowest held charge, and a group such as OH is whole unless a note says otherwise. A layer's band edges are calculated apart, in the same functional on a k-mesh, and lined up by the potential at its inner atoms. They are the bulk material's, and lack a thin layer's confinement, though a monolayer's are those of the lone sheet. A crystal's have r²SCAN's shift from spin–orbit coupling, which nothing else has, and a glass's lie in the tails of its bands. Against 10 measured activation energies of H₂'s reaction with dangling bonds and of the H's loss, with zero-point terms, HSE06 was 0.35 eV off on average (16% of their size). That missed our marks, but beat predicting no change between like cases. The others' mean misses were: HISS 0.36 eV (17%), r²SCAN 0.39 eV (18%). At the Si and Ge of a channel, its barriers counted from H₂ in the gas were on average 0.33 eV too low (21%), and its energies to free an H atom 0.48 eV too high (18%). Some of the measured barriers count from H₂ dissolved in the oxide, which could move that first error by 0.1 eV (6%) either way. Those are all in Si, SiGe, SiC or SiO₂, and no other material's, passivant's or step's energy was checked. r²SCAN's anharmonic X–H stretches were on average 2.6% from 12 measured ones, some of them on free surfaces. That failed our check, as it did no better between like cases than predicting no change. Against 10 measured levels of dangling bonds at Si and SiC under SiO₂, HSE06 was 0.58 eV off on average (28% of the gap). That failed our check, as it did no better between like cases than predicting no change. On Si its +1/0 levels were on average 0.31 eV too low (28%), and its 0/−1 levels 0.13 eV too high (12%). On SiC those of a C adatom over a second-layer C, which may not be the measured centre, were 2.01 eV too high (62%). Against 46 measured levels of main-group defects in bulk crystals, placed in the middle of such stacks' channels, HSE06 gave a value for 43, and was 0.13 eV off on average (7% of the gap). That missed our marks, but beat predicting no change between like cases. Against 24 measured levels of transition metals placed likewise, HSE06 was 0.18 eV off on average (13% of the gap). That passed our check. Against 9 measured levels in insulators, which are less surely assigned, HSE06 gave a value for 7, and was 0.54 eV off on average (8% of the insulator's calculated gap), mostly too low. That missed our marks, but beat predicting no change between like cases. Against 36 measured valence offsets at insulators, HSE06 was 0.73 eV off on average (36% of their size), mostly too low. That missed our marks, but beat predicting no change between like cases. HSE06's isotropic hyperfine couplings were a median of 22% from 9 measured ones. That missed our marks, but beat predicting no change between like cases. On SiO₂ on strained Si₀.₇₅Ge₀.₂₅(001): The disorder of so small a cell leaves a built-in field of about 0.5 V/nm in the film, in HSE06, which shifts its levels with depth. The alloy's order has two planes of pure Si and two of half Ge in turn, which a trend with depth will follow. The three planes beside interface 2 have no Ge."], "members": [{"member": "a dangling bond on Si, backed by three O, at H113, 3.6 Å into the amorphous SiO₂ from interface 2, strained Si₀.₇₅Ge₀.₂₅(001) under SiO₂", "note": "The stack was built round an H atom at this site, so a larger passivant may have less room than one that was there as the insulator grew. Bare: In r²SCAN the search found a lower electronic state for charge −1, whose energy is given without a relaxation of its own. Bare: In charge 0 the atoms ended in different forms in HSE06 and r²SCAN, so part of their difference is one of structure.", "HSE06": 4.97, "HISS": 5.08, "r²SCAN": 4.94}, {"member": "a dangling bond on Si, backed by three Si, at H110, 0.8 Å into the Si₀.₇₅Ge₀.₂₅ from interface 2, strained Si₀.₇₅Ge₀.₂₅(001) under SiO₂", "note": "The stack was built round an H atom at this site, so a larger passivant may have less room than one that was there as the insulator grew.", "HSE06": 3.43, "HISS": 3.51, "r²SCAN": 3.48}, {"member": "a dangling bond on Si, backed by two Si and one Ge (a centre of the Pb family), at H106, 0.9 Å into the Si₀.₇₅Ge₀.₂₅ from interface 1, strained Si₀.₇₅Ge₀.₂₅(001) under SiO₂", "note": "The stack was built round an H atom at this site, so a larger passivant may have less room than one that was there as the insulator grew.", "HSE06": 3.7, "HISS": 3.8, "r²SCAN": 3.72}, {"member": "a dangling bond on Si, backed by two Si and one Ge (a model of the Pb1 centre), at H109, 1.0 Å into the Si₀.₇₅Ge₀.₂₅ from interface 1, strained Si₀.₇₅Ge₀.₂₅(001) under SiO₂", "note": "The stack was built round an H atom at this site, so a larger passivant may have less room than one that was there as the insulator grew. In HSE06 the passivant isn't only a cap, as it also bonds to other atoms: in charge 0, Si125. Such a charge's energies aren't those of one bond.", "HSE06": 3.66, "HISS": 3.71, "r²SCAN": 3.67}, {"member": "a dangling bond on Si, backed by two Si and one O, at H111, 0.8 Å into the Si₀.₇₅Ge₀.₂₅ from interface 2, strained Si₀.₇₅Ge₀.₂₅(001) under SiO₂", "note": "The stack was built round an H atom at this site, so a larger passivant may have less room than one that was there as the insulator grew.", "HSE06": 3.03, "HISS": 3.1, "r²SCAN": 3.15}], "agreement": {"margin": 0.05, "all methods": {"on_each_member's_sign": {"agree": 5, "disagree": 0}, "on_each_pair's_order": {"agree": 9, "disagree": 0, "too_close_to_tell": 1}}, "HISS against HSE06": {"on_each_member's_sign": {"agree": 5, "disagree": 0}, "on_each_pair's_order": {"agree": 9, "disagree": 0, "too_close_to_tell": 1}, "mean_difference": 0.082, "mean_absolute_difference_as_percent_of_the_mean_size": 2.2, "mean_absolute_difference_in_changes_between_members_as_percent_of_their_mean_size": 3.6}, "r²SCAN against HSE06": {"on_each_member's_sign": {"agree": 5, "disagree": 0}, "on_each_pair's_order": {"agree": 9, "disagree": 0, "too_close_to_tell": 1}, "mean_difference": 0.034, "mean_absolute_difference_as_percent_of_the_mean_size": 1.2, "mean_absolute_difference_in_changes_between_members_as_percent_of_their_mean_size": 8.2}}}, {"quantity": "the energy that passivation takes up, in eV, with atoms exchanged with their elements and the Fermi level at mid-gap in Si₀.₇₅Ge₀.₂₅", "methods_and_checks": ["Plane-wave PAW DFT, with waves that fade out about a cutoff of 510 eV and end at 561, the one k-point (¼, ¼, ¼) and 0.01 eV of Gaussian smearing. The meta-GGA r²SCAN and the screened hybrid HSE06 each relaxed all the atoms, at a fixed lattice. The learned potential PET-MAD proposed the forms. Each defect is in its lowest held charge, and a group such as OH is whole unless a note says otherwise. A layer's band edges are calculated apart, in the same functional on a k-mesh, and lined up by the potential at its inner atoms. They are the bulk material's, and lack a thin layer's confinement, though a monolayer's are those of the lone sheet. A crystal's have r²SCAN's shift from spin–orbit coupling, which nothing else has, and a glass's lie in the tails of its bands. Against 10 measured activation energies of H₂'s reaction with dangling bonds and of the H's loss, with zero-point terms, HSE06 was 0.35 eV off on average (16% of their size). That missed our marks, but beat predicting no change between like cases. The others' mean misses were: HISS 0.36 eV (17%), r²SCAN 0.39 eV (18%). At the Si and Ge of a channel, its barriers counted from H₂ in the gas were on average 0.33 eV too low (21%), and its energies to free an H atom 0.48 eV too high (18%). Some of the measured barriers count from H₂ dissolved in the oxide, which could move that first error by 0.1 eV (6%) either way. Those are all in Si, SiGe, SiC or SiO₂, and no other material's, passivant's or step's energy was checked. r²SCAN's anharmonic X–H stretches were on average 2.6% from 12 measured ones, some of them on free surfaces. That failed our check, as it did no better between like cases than predicting no change. Against 10 measured levels of dangling bonds at Si and SiC under SiO₂, HSE06 was 0.58 eV off on average (28% of the gap). That failed our check, as it did no better between like cases than predicting no change. On Si its +1/0 levels were on average 0.31 eV too low (28%), and its 0/−1 levels 0.13 eV too high (12%). On SiC those of a C adatom over a second-layer C, which may not be the measured centre, were 2.01 eV too high (62%). Against 46 measured levels of main-group defects in bulk crystals, placed in the middle of such stacks' channels, HSE06 gave a value for 43, and was 0.13 eV off on average (7% of the gap). That missed our marks, but beat predicting no change between like cases. Against 24 measured levels of transition metals placed likewise, HSE06 was 0.18 eV off on average (13% of the gap). That passed our check. Against 9 measured levels in insulators, which are less surely assigned, HSE06 gave a value for 7, and was 0.54 eV off on average (8% of the insulator's calculated gap), mostly too low. That missed our marks, but beat predicting no change between like cases. Against 36 measured valence offsets at insulators, HSE06 was 0.73 eV off on average (36% of their size), mostly too low. That missed our marks, but beat predicting no change between like cases. HSE06's isotropic hyperfine couplings were a median of 22% from 9 measured ones. That missed our marks, but beat predicting no change between like cases. On SiO₂ on strained Si₀.₇₅Ge₀.₂₅(001): The disorder of so small a cell leaves a built-in field of about 0.5 V/nm in the film, in HSE06, which shifts its levels with depth. The alloy's order has two planes of pure Si and two of half Ge in turn, which a trend with depth will follow. The three planes beside interface 2 have no Ge."], "members": [{"member": "a dangling bond on Si, backed by three O, at H113, 3.6 Å into the amorphous SiO₂ from interface 2, strained Si₀.₇₅Ge₀.₂₅(001) under SiO₂", "note": "The stack was built round an H atom at this site, so a larger passivant may have less room than one that was there as the insulator grew. Bare: In r²SCAN the search found a lower electronic state for charge −1, whose energy is given without a relaxation of its own. Bare: In charge 0 the atoms ended in different forms in HSE06 and r²SCAN, so part of their difference is one of structure.", "HSE06": -3.49, "HISS": -3.73, "r²SCAN": -3.46}, {"member": "a dangling bond on Si, backed by three Si, at H110, 0.8 Å into the Si₀.₇₅Ge₀.₂₅ from interface 2, strained Si₀.₇₅Ge₀.₂₅(001) under SiO₂", "note": "The stack was built round an H atom at this site, so a larger passivant may have less room than one that was there as the insulator grew.", "HSE06": -1.95, "HISS": -2.16, "r²SCAN": -2.0}, {"member": "a dangling bond on Si, backed by two Si and one Ge (a centre of the Pb family), at H106, 0.9 Å into the Si₀.₇₅Ge₀.₂₅ from interface 1, strained Si₀.₇₅Ge₀.₂₅(001) under SiO₂", "note": "The stack was built round an H atom at this site, so a larger passivant may have less room than one that was there as the insulator grew.", "HSE06": -2.22, "HISS": -2.45, "r²SCAN": -2.24}, {"member": "a dangling bond on Si, backed by two Si and one Ge (a model of the Pb1 centre), at H109, 1.0 Å into the Si₀.₇₅Ge₀.₂₅ from interface 1, strained Si₀.₇₅Ge₀.₂₅(001) under SiO₂", "note": "The stack was built round an H atom at this site, so a larger passivant may have less room than one that was there as the insulator grew. In HSE06 the passivant isn't only a cap, as it also bonds to other atoms: in charge 0, Si125. Such a charge's energies aren't those of one bond.", "HSE06": -2.18, "HISS": -2.35, "r²SCAN": -2.18}, {"member": "a dangling bond on Si, backed by two Si and one O, at H111, 0.8 Å into the Si₀.₇₅Ge₀.₂₅ from interface 2, strained Si₀.₇₅Ge₀.₂₅(001) under SiO₂", "note": "The stack was built round an H atom at this site, so a larger passivant may have less room than one that was there as the insulator grew.", "HSE06": -1.55, "HISS": -1.74, "r²SCAN": -1.67}], "agreement": {"margin": 0.05, "all methods": {"on_each_member's_sign": {"agree": 5, "disagree": 0}, "on_each_pair's_order": {"agree": 9, "disagree": 0, "too_close_to_tell": 1}}, "HISS against HSE06": {"on_each_member's_sign": {"agree": 5, "disagree": 0}, "on_each_pair's_order": {"agree": 9, "disagree": 0, "too_close_to_tell": 1}, "mean_difference": -0.208, "mean_absolute_difference_as_percent_of_the_mean_size": 9.1, "mean_absolute_difference_in_changes_between_members_as_percent_of_their_mean_size": 4.3}, "r²SCAN against HSE06": {"on_each_member's_sign": {"agree": 5, "disagree": 0}, "on_each_pair's_order": {"agree": 9, "disagree": 0, "too_close_to_tell": 1}, "mean_difference": -0.032, "mean_absolute_difference_as_percent_of_the_mean_size": 1.9, "mean_absolute_difference_in_changes_between_members_as_percent_of_their_mean_size": 8.4}}}]}